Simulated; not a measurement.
{"formula": "KNaZrCl6", "space_group": "P-31c", "property": "spin–orbit splittings at the band edges", "method": {"name": "r²SCAN with spin–orbit coupling", "program": "dft", "known_error": "In our tests on 11 semiconductors with no atom heavier than tellurium, r²SCAN's split-off energies were typically 5% under the measured ones (in Carrier and Wei, arXiv:cond-mat/0403409), while its gaps are usually too narrow, and its spin splittings have had only one test against measurement (Sakano et al., arXiv:1205.3005)."}, "notes": ["The bands, and so the gap, were made self-consistent with spin–orbit coupling, with no atom moved.", "The crystal has an inversion, which with time reversal keeps every level twofold, so no band's spins are split.", "Coordinates of k are in the reciprocal axes of the conventional cell.", "The remaining notes are on the crystal's structure and ground state.", "The gap of a halide in r²SCAN+rVV10 is typically 25 to 35% too narrow, by our tests."], "structure": {"cell": {"a": 6.894, "c": 12.684}, "sites": [["K", "2b", 0, 0, 0], ["Na", "2c", "1/3", "2/3", 0.25], ["Zr", "2d", "2/3", "1/3", 0.25], ["Cl", "12i", 0.031, 0.3842, 0.6368]], "relaxed_in": "r²SCAN+rVV10", "starting_structure": "a calculated one from the Alexandria database"}, "values": {"r²SCAN_gap_without_the_coupling_eV": 4.23, "r²SCAN_gap_with_the_coupling_eV": 4.21, "valence_top_at": "near k = (0.33, 0, 0)", "conduction_bottom_at": "Γ", "valence_spin_splitting_meV": 0, "valence_spin_splitting_coefficient_α_eV_Å": 0, "conduction_spin_splitting_meV": 0, "conduction_spin_splitting_coefficient_α_eV_Å": 0}, "ground_state": {"method": "r²SCAN+rVV10", "program": "dft", "energy_above_hull_meV_per_atom": 17, "magnetic_order": "none"}, "notes_on_the_results": {"notes": ["Without the coupling, neither edge is a threefold level that lies clear of the other bands, so no split-off energy is given."]}, "run_times": {"this_property": ["r²SCAN single point, 2 runs (18 atoms): 13 s (32 k-points) and 17 s (75 k-points) on 4 vCPUs (Intel Xeon).", "r²SCAN single point with band energies, 2 runs (18 atoms, 32 k-points): 4 s (bands at 25 k-points) and 6 s (bands at 50 k-points) on 16 vCPUs (AMD EPYC).", "r²SCAN+SOC single point with band energies (18 atoms, 32 k-points, with a search for the band edges over many further k-points): 8 s on 16 vCPUs (AMD EPYC).", "Together these used 6.8 vCPU-minutes."]}}